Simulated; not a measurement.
{"formula": "LaScNi2Ge2", "space_group": "P-3m1", "property": "relaxed structure and formation energy", "method": {"name": "r²SCAN", "program": "dft", "known_error": "On alloys and other crystals with few anions or none in our tests, it missed measured formation enthalpies by 0.05 eV per atom and volumes by 1.5% on average. Its competing phases and elements may have used any of our builds. Put on one zero, their energies agreed within 0.13 meV per atom in nine of ten, but about one magnetic run in fifty ended in another state."}, "notes": ["A learned potential took the relaxation's first steps, and DFT finished it. No distortion of lower symmetry was looked for, except any that an order of spins or orbitals brings, so the crystal may be unstable against one.", "The hull is built from a list of measured and predicted phases of these elements, in the same method. Most of those were relaxed by a learned potential and then loosely by DFT, which in a few left the potential's cell as it was.", "In our tests the cohesive energies of 22 transition metals missed by 0.4 eV per atom on average, and a compound carries its elements' errors in proportion.", "The states at the Fermi level are averaged over about 0.1 eV.", "Our list of phases has no other structure of this formula, so none was compared."], "values": {"formation_energy_eV_per_atom": -0.838, "energy_above_hull_meV_per_atom": 0, "cohesive_energy_eV_per_atom": 5.01, "band_gap_eV": 0.0, "states_at_fermi_level_per_eV_per_atom": 0.4, "unenhanced_sommerfeld_coefficient_mJ_per_K2_per_mol_of_atoms": 0.94, "density_g_per_cm3": 6.82, "volume_Å3_per_atom": 18.12, "magnetic_order": "none", "dimensions_of_bonding": 3, "is_polar": false, "nearest_neighbours_Å": {"Ni–Ge": 2.44, "Sc–Ni": 2.72, "La–Ge": 3.2}, "neighbours": {"La": "6 Ge at 3.20 Å, 6 Ni at 3.36 Å and 2 Sc at 3.55 Å", "Sc": "6 Ni at 2.72 Å, 6 Ge at 2.83 Å and 2 La at 3.55 Å", "Ni": "4 Ge (3 at 2.44 and 1 at 2.69 Å), 3 Sc at 2.72 Å and 3 La at 3.36 Å", "Ge": "4 Ni (3 at 2.44 and 1 at 2.69 Å), 3 Sc at 2.83 Å and 3 La at 3.20 Å"}, "shortest_distances_of_other_pairs_Å": {"Ni–Ni": 3.46, "Ge–Ge": 3.8}, "lowest_mixture_of_other_formulas": [{"formula": "LaNiGe", "space_group": "I4_1md", "share_of_atoms": 0.5, "formation_energy_eV_per_atom": -0.765, "structure_is_by_analogy": true}, {"formula": "ScNiGe", "space_group": "Pnma", "share_of_atoms": 0.5, "formation_energy_eV_per_atom": -0.849, "structure_is_from": "the Materials Project"}], "energy_above_that_mixture_meV_per_atom": -31}, "structure": {"cell": {"a": 4.202, "c": 7.109}, "sites": [["La", "1a", 0, 0, 0], ["Sc", "1b", 0, 0, 0.5], ["Ni", "2d", "1/3", "2/3", 0.3269], ["Ge", "2d", "1/3", "2/3", 0.7055]], "relaxed_in": "r²SCAN", "before_relaxation": {"source": "a calculated one from the Alexandria database", "space_group": "P-3m1", "cell": {"a": 4.233, "c": 7.1}, "sites": [["La", "1a", 0, 0, 0], ["Sc", "1b", 0, 0, 0.5], ["Ni", "2d", "1/3", "2/3", 0.3235], ["Ge", "2d", "1/3", "2/3", 0.7078]]}}, "notes_on_the_results": {"notes": ["The formation energy is relative to double hcp La, hcp Sc (ferromagnetic in r²SCAN, unlike the real metal; the moments lower that metal by about 40 meV per Sc atom), ferromagnetic fcc Ni and diamond Ge.", "The relaxed crystal is itself among the listed phases, one from Alexandria.", "No lower state came from starting with parallel spins."]}, "run_times": {"relaxation_and_ground_state": ["The learned potential PET-OMat, first guess at the structure, which DFT may not use (6 atoms): 8 s on 4 vCPUs (AMD EPYC).", "r²SCAN single point, 5 runs (6 atoms): from 6 s (375 k-points, light settings) to 15 s (972 k-points) on 4 vCPUs (AMD EPYC), summing to 54 s.", "r²SCAN relaxation (6 atoms, 450 k-points, 5 steps): 16 s on 4 vCPUs (AMD EPYC).", "r²SCAN single point with band energies (6 atoms, 450 k-points, bands at 231 k-points): 22 s on 4 vCPUs (AMD EPYC).", "Together these used 6.7 vCPU-minutes."]}}